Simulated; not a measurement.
{"material": "amorphous Ta₅₆Nb₄₄ oxide", "family": "optical oxide films and glasses", "design": {"base": "Ta", "second": "Nb", "second_percent": 44, "third": null, "third_percent": 0, "fourth": null, "fourth_percent": 0}, "nominal_atomic_percent": {"Nb": 12.57, "O": 71.43, "Ta": 16.0}, "method": "One cell of this glass, which learned potentials quenched from the melt and DFT then relaxed. One cell's values scatter about the glass's. Springs kept the hot anions from pairing. So fast a quench leaves more disorder than a real glass has, and the composition may really crystallise or unmix. VASP then calculated the cells in r²SCAN+rVV10 at one k-point, without spin. A cell counts as relaxed if no force is over 0.15 eV/Å. A learned potential proposes how the ions follow a strain or a field, and directions in which it slides are pinned. That can leave one cell's modulus a fifth too high. The moduli are Voigt's averages, an upper bound. Neighbours are counted within 1.32 times the cation's usual distance to its three nearest anions, and their means are over the cations. The mean bond length averages each kind of bond's median. The formation energy is from the elements' crystals and molecules, whose runs had their own cutoff and k-meshes, with no correction. The electrons' responses are plain r²SCAN's. The spectrum is of independent electrons on a finer mesh, with the empty bands raised by HSE06's shift. Tauc's line is fitted where α is 30,000 to 200,000 per cm, and no gap is given where it ends well below the cells' lowest transitions. The index is at 633 nm, from ε∞ in a finite field, with that spectrum's dispersion.", "check_against_measurements": {"summary": "Against measurements on dense films and bulk glasses of oxides and oxynitrides, this method's mean error, and its root-mean-square error in a change, were: density 1% low and 5% (45 cases); Young's modulus 18% low and 21% (29 cases); index 1% high and 3% (34 cases); dielectric constant κ 3% low and 37% (76 cases); Tauc gap 13% low and 23% (31 cases, and 1 with no value). Over amorphous materials of all sorts, they were 1% high and 2% for 50 bond lengths, and 1% high and 13% for 53 coordination numbers. No formation energy or thermal conductivity was compared.", "properties": {"density": {"bar": "met", "least_change_taken_as_resolved": "12%"}, "Young's modulus": {"bar": "missed, with an error in a change of 21% (23% among films), against a bar of 11% and 64% for predicting no change", "least_change_taken_as_resolved": "26%"}, "refractive index": {"bar": "missed, with an error in a change of 4.1% among films, against a bar of 3.5% and 19% for predicting no change", "least_change_taken_as_resolved": "7%"}, "dielectric constant κ": {"bar": "missed, with an error in a change of 37% (45% among films), against a bar of 15% and 90% for predicting no change", "least_change_taken_as_resolved": "57%"}, "Tauc gap": {"bar": "missed, with an error in a change of 23%, against a bar of 9% and 39% for predicting no change", "least_change_taken_as_resolved": "26%"}, "mean bond length": {"bar": "missed, with an error in a change of 2.7% among films, against a bar of 2% and 22% for predicting no change", "least_change_taken_as_resolved": "4%"}, "mean coordination number": {"bar": "missed, with an error in a change of 13% (15% among films), against a bar of 10% and 69% for predicting no change", "least_change_taken_as_resolved": "17%"}}}, "atoms_in_the_cell": {"Nb": 12, "O": 70, "Ta": 16}, "density_g_per_cm3": 5.561, "youngs_modulus_gpa": 75.051, "mean_coordination": 5.321, "mean_bond_length_angstrom": 1.938, "formation_energy_ev_per_atom": -2.935, "static_dielectric_constant": 18.814, "refractive_index": 2.063, "tauc_gap_ev": 4.39, "bulk_modulus_gpa": 46.405, "shear_modulus_gpa": 30.497, "electronic_dielectric_constant": 4.058, "hse06_gap_between_levels_at_gamma_ev": 4.256, "failures": [], "structure_from_the_learned_potential": {"cubic_cell_side_angstrom": 11.522, "positions_angstrom": {"Nb": [[9.098, 0.592, 3.578], [9.342, 9.642, 1.488], [4.78, 0.44, 10.074], [5.989, 0.353, 2.0], [7.795, 11.21, 6.96], [7.113, 4.114, 10.511], [4.424, 10.269, 4.262], [1.896, 5.306, 9.82], [9.714, 4.543, 1.377], [10.643, 1.916, 6.488], [1.562, 8.697, 4.52], [7.763, 4.04, 4.561]], "O": [[5.683, 6.807, 6.361], [8.224, 2.186, 3.668], [0.644, 8.002, 3.081], [8.197, 11.069, 4.931], [4.402, 4.498, 1.939], [0.399, 1.691, 11.292], [5.112, 10.285, 6.038], [6.482, 5.286, 3.872], [1.206, 7.257, 5.757], [9.954, 6.048, 7.847], [9.747, 1.32, 9.699], [10.624, 6.094, 1.424], [10.483, 0.499, 2.187], [3.632, 1.725, 10.788], [2.886, 3.689, 4.288], [7.603, 9.317, 6.606], [5.479, 1.857, 8.903], [2.841, 4.498, 11.267], [1.529, 11.359, 1.388], [6.5, 3.039, 5.523], [6.255, 0.115, 11.246], [4.448, 8.043, 8.194], [10.47, 1.043, 4.852], [3.245, 8.939, 5.523], [7.874, 3.829, 8.644], [1.18, 3.62, 9.418], [2.096, 10.088, 7.642], [7.973, 5.256, 6.052], [6.381, 0.806, 6.731], [9.106, 10.805, 11.429], [10.215, 3.944, 10.912], [7.652, 11.144, 8.905], [10.904, 8.69, 0.885], [9.556, 3.468, 5.743], [1.771, 5.87, 2.177], [5.41, 3.878, 10.994], [2.172, 8.442, 0.754], [1.079, 6.043, 8.176], [3.583, 5.779, 9.105], [10.949, 3.176, 1.822], [5.411, 8.691, 3.828], [7.741, 7.712, 4.456], [9.596, 9.711, 3.451], [1.025, 2.284, 6.138], [3.131, 0.233, 4.645], [5.212, 4.368, 7.498], [8.086, 8.506, 1.319], [3.607, 10.623, 11.039], [1.142, 1.656, 3.549], [0.957, 6.443, 10.985], [2.801, 9.526, 3.182], [9.017, 1.154, 7.074], [5.692, 0.218, 3.825], [0.648, 10.12, 5.308], [6.497, 5.903, 9.426], [4.642, 10.526, 1.916], [4.048, 6.481, 4.026], [7.685, 2.337, 10.975], [9.901, 10.246, 6.633], [8.897, 4.592, 3.043], [10.551, 3.28, 8.014], [2.326, 2.562, 1.528], [0.03, 0.587, 7.769], [7.852, 11.422, 2.088], [3.791, 2.129, 6.406], [4.557, 10.879, 8.564], [10.172, 7.766, 5.774], [11.459, 8.696, 8.164], [8.013, 4.909, 0.396], [5.276, 1.976, 1.578]], "Ta": [[5.969, 7.001, 4.566], [11.092, 2.689, 9.957], [5.43, 2.497, 7.074], [2.853, 10.129, 1.151], [8.22, 0.54, 10.427], [11.442, 7.125, 7.191], [5.177, 6.139, 8.186], [2.386, 1.946, 4.934], [0.663, 7.297, 1.21], [0.551, 1.572, 1.732], [9.08, 4.481, 7.402], [8.9, 9.018, 5.195], [3.891, 9.578, 7.346], [3.823, 3.134, 0.579], [0.194, 10.373, 7.174], [3.186, 5.139, 3.12]]}}, "structure_relaxed_by_dft": {"cubic_cell_side_angstrom": 11.528, "positions_angstrom": {"Nb": [[9.111, 0.586, 3.572], [9.372, 9.654, 1.471], [4.769, 0.462, 10.094], [5.999, 0.361, 2.011], [7.762, 11.192, 6.956], [7.11, 4.114, 10.504], [4.437, 10.269, 4.259], [1.891, 5.301, 9.815], [9.72, 4.542, 1.368], [10.635, 1.902, 6.51], [1.554, 8.708, 4.534], [7.774, 4.027, 4.558]], "O": [[5.719, 6.815, 6.369], [8.223, 2.181, 3.655], [0.653, 8.023, 3.081], [8.203, 11.066, 4.935], [4.405, 4.496, 1.965], [0.388, 1.667, 11.3], [5.141, 10.303, 6.055], [6.503, 5.289, 3.859], [1.221, 7.274, 5.769], [9.943, 6.053, 7.861], [9.728, 1.329, 9.693], [10.665, 6.074, 1.448], [10.485, 0.485, 2.181], [3.624, 1.764, 10.779], [2.863, 3.691, 4.31], [7.602, 9.3, 6.597], [5.503, 1.877, 8.923], [2.829, 4.514, 11.285], [1.535, 11.357, 1.402], [6.481, 3.066, 5.521], [6.258, 0.138, 11.252], [4.462, 8.068, 8.198], [10.468, 1.047, 4.855], [3.254, 8.974, 5.513], [7.84, 3.811, 8.625], [1.198, 3.599, 9.408], [2.088, 10.09, 7.62], [7.99, 5.267, 6.036], [6.383, 0.837, 6.742], [9.112, 10.808, 11.42], [10.252, 3.929, 10.912], [7.636, 11.143, 8.905], [10.925, 8.684, 0.877], [9.531, 3.444, 5.752], [1.794, 5.898, 2.181], [5.407, 3.881, 11.015], [2.204, 8.44, 0.758], [1.057, 6.026, 8.181], [3.569, 5.801, 9.104], [10.941, 3.159, 1.816], [5.43, 8.704, 3.834], [7.762, 7.726, 4.436], [9.611, 9.744, 3.441], [1.013, 2.255, 6.167], [3.16, 0.247, 4.647], [5.192, 4.392, 7.501], [8.114, 8.513, 1.334], [3.625, 10.668, 11.068], [1.141, 1.642, 3.56], [0.958, 6.456, 10.982], [2.81, 9.534, 3.188], [9.028, 1.094, 7.076], [5.729, 0.216, 3.833], [0.647, 10.144, 5.316], [6.502, 5.911, 9.428], [4.663, 10.528, 1.928], [4.072, 6.481, 4.054], [7.69, 2.35, 10.976], [9.899, 10.221, 6.631], [8.9, 4.584, 3.031], [10.537, 3.278, 8.008], [2.309, 2.571, 1.531], [0.013, 0.572, 7.801], [7.86, 11.43, 2.076], [3.779, 2.13, 6.439], [4.521, 10.923, 8.571], [10.187, 7.756, 5.762], [11.448, 8.689, 8.178], [8.04, 4.92, 0.363], [5.244, 1.968, 1.584]], "Ta": [[5.99, 6.997, 4.567], [11.114, 2.665, 9.947], [5.426, 2.515, 7.089], [2.867, 10.13, 1.171], [8.205, 0.538, 10.429], [11.439, 7.123, 7.191], [5.181, 6.162, 8.193], [2.381, 1.944, 4.958], [0.68, 7.296, 1.2], [0.559, 1.566, 1.739], [9.067, 4.488, 7.405], [8.921, 9.028, 5.184], [3.905, 9.606, 7.345], [3.822, 3.156, 0.587], [0.189, 10.365, 7.188], [3.188, 5.144, 3.147]]}}, "run_times": ["melt and quench on the learned potential PET-MAD-S 1.6 (with VASP's single points, to correct its pressure), 3 runs (98 atoms): 3,563 to 9,633 s each on 4 vCPUs (AMD EPYC, Intel Xeon).", "r²SCAN+rVV10 relaxation in VASP, 6 runs (98 atoms): 433 to 1,408 s each on 16 vCPUs (AMD EPYC, Intel Xeon).", "r²SCAN response to a field in VASP, 4 runs (98 atoms): 1,511 to 3,569 s each on 16 vCPUs (AMD EPYC, Intel Xeon).", "r²SCAN response to a field in VASP (again, by damped steps, as the Born charges had missed their sum rule), 2 runs (98 atoms): 2,412 to 7,017 s each on 16 vCPUs (AMD EPYC, Intel Xeon).", "r²SCAN+rVV10 force constants in VASP, 4 runs (98 atoms): 522 to 762 s each on 16 vCPUs (AMD EPYC, Intel Xeon).", "r²SCAN+rVV10 elastic constants in VASP, 6 runs (98 atoms): 899 to 1,463 s each on 16 vCPUs (AMD EPYC, Intel Xeon).", "HSE06 levels in VASP, 4 runs (98 atoms): 209 to 342 s each on 16 vCPUs (AMD EPYC, Intel Xeon).", "r²SCAN optical spectrum in VASP, 4 runs (98 atoms): 626 to 1,231 s each on 16 vCPUs (AMD EPYC, Intel Xeon).", "melt and quench on the learned potential PET-MAD-S 1.6, 3 runs (98 atoms): 7,573 to 10,199 s each on 4 vCPUs (AMD EPYC)."]}